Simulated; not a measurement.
{"formula": "Sr2MgBiSb", "space_group": "Cmc2_1", "property": "point defect", "of": {"defect": "Bi on Sb's site"}, "method": {"name": "r²SCAN+rVV10 supercell at one k-point, searched from several starting structures in PBEsol, corrected for its size, and set against HSE06's band edges", "program": "VASP 6.6.1, with our DFT code for the band edges and the permittivity, and pydefect 0.10.1 for the correction"}, "notes": ["Charges from +2 to −2 were calculated, in a supercell of 50 atoms whose images lie 12.2 Å apart. There, at one mean-value k-point, away from Γ, VASP relaxed 15 defect structures with PBEsol, and then, with r²SCAN+rVV10, the best at each charge that the defect held. A relaxation stops, often at its first step in the second functional, once it is predicted to gain under 4 meV more in the first or 8 meV in the second, and that gain is counted. One that runs out of steps may have up to 50 meV left. The size correction (after Kumagai and Oba) uses a static permittivity of 14.9 to 15.8 by axis.", "An electron that might trap itself beside it wasn't sought. Only the nearest neighbours are listed, so longer bonds may be left out.", "The remaining notes are on the crystal's structure and ground state.", "Without spin–orbit coupling, the gap in r²SCAN+rVV10 of a compound of Pb, Bi or Po can be far wider than the real one, as it is in PbTe and Bi₂Te₃.", "With spin–orbit coupling a gap in r²SCAN+rVV10 is usually too narrow, so it needn't be nearer the real one than the gap without."], "structure": {"cell": {"a": 4.822, "b": 18.128, "c": 7.845}, "sites": [["Sr", "4a", 0, 0.0262, 0], ["Sr", "4a", 0, 0.1993, 0.3149], ["Mg", "4a", 0, 0.4051, 0.1557], ["Bi", "4a", 0, 0.173, 0.7501], ["Sb", "4a", 0, 0.4371, 0.7875]], "relaxed_in": "r²SCAN+rVV10", "starting_structure": "a calculated one from the Open Quantum Materials Database"}, "values": {"host_band_gap_eV": 1.18, "stable_charges": [0], "transition_levels": [], "formation_energy_with_fermi_level_at_valence_band_top_eV": {"0": 0.08}, "formation_energy_with_fermi_level_in_mid_gap_eV": 0.08}, "ground_state": {"method": "r²SCAN+rVV10", "program": "our DFT code", "energy_above_hull_meV_per_atom": 0, "magnetic_order": "none"}, "notes_on_the_results": {"notes": ["Aligned by the mean electrostatic potential, HSE06's valence-band top lies 0.15 eV below r²SCAN+rVV10's, and its conduction-band bottom 0.04 eV above r²SCAN+rVV10's, whose gap is 0.98 eV with the supercell's settings. These values leave out spin–orbit coupling, which narrows the ground state's gap by 0.34 eV. Unless it is said below, a deep level stays put while those edges move, so its depth changes by that edge's shift.", "The defect is neutral at every Fermi level, with no level in the gap.", "At a charge of 0, it has 2 Mg at 3.01 to 3.11 Å and 6 Sr at 3.38 to 3.46 Å, where Sb had 2 Mg at 2.95 to 3.04 Å and 6 Sr at 3.35 to 3.46 Å."], "on_the_method": {"known_error": "This sort of defect wasn't checked systematically, but donors' levels deeper than 0.1 eV were 0.4 eV from measured ones on average, and anion vacancies' 0.6 eV; formation energies were 0.5 eV off for Schottky and Frenkel pairs, nearly all in halides, and a like calculation of neutral oxygen vacancies was 0.8 eV off."}}, "run_times": {"this_property": ["Our DFT code, r²SCAN single point, 2 runs (10 atoms): 14 s (36 k-points) and 28 s (144 k-points) on 4 vCPUs (AMD EPYC).", "Our DFT code, r²SCAN single point with band energies, 2 runs (10 atoms, 36 k-points): 17 s (bands at 17 k-points) and 34 s (bands at 62 k-points) on 4 vCPUs (AMD EPYC).", "Our DFT code, HSE06 single point with band energies (10 atoms, 48 k-points, bands at 1 k-point): 2.0 min on 16 vCPUs (AMD EPYC).", "Our DFT code, r²SCAN single point with band energies (10 atoms, 48 k-points, bands at 4 k-points): 8 s on 4 vCPUs (AMD EPYC).", "Our DFT code, r²SCAN DFPT Γ-point phonons, permittivity and Born charges with their ground state (10 atoms, 80 k-points, 270-point k-mesh for the density and further k-points of its own for the field's response): 1.7 min on 16 vCPUs (AMD EPYC).", "pydefect, finite-size charge corrections, 12 runs: 2 s each on 4 vCPUs, summing to 24 s.", "Its runs, timed or not, include those on the perfect crystal, and any on an element, but not those behind its hull of competing phases."]}}